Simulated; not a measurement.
{"formula": "K2PbHgI6", "space_group": "P1", "property": "electric field gradients and quadrupole couplings", "method": {"name": "r²SCAN+rVV10", "program": "dft", "known_error": "These runs use's own PAW data, which differ from the ground state's."}, "notes": ["The gradients are for atoms at rest. Vzz is the tensor's principal value of largest size. A coupling is the size of eQVzz/h, for the isotope's tabulated quadrupole moment Q (Stone, IAEA, INDC(NDS)-0833, 2021). A site's number counts its element's sites in the structure's order.", "Spin–orbit coupling is left out, which can move the gradients at and beside Pb, Hg and I. In our tests it moved some heavy elements' by next to nothing, and Bi's in Bi₂Se₃ by over half.", "We haven't compared a gradient at Pb and Hg with measurement, so the known error doesn't cover it.", "The remaining notes are on the crystal's structure and ground state.", "With spin–orbit coupling a gap in r²SCAN+rVV10 is usually too narrow, so it needn't be nearer the real one than the gap without."], "caution": "The crystal's structure or ground state is in some doubt; see the notes after the results.", "values": {"sites": {"K1": {"Vzz_1e21_V_per_m2": -0.57, "asymmetry": 0.56, "isotope": "39K", "quadrupole_coupling_size_MHz": 0.829, "highest_NQR_line_MHz": 0.435}, "K2": {"Vzz_1e21_V_per_m2": 1.0, "asymmetry": 0.38, "isotope": "39K", "quadrupole_coupling_size_MHz": 1.46, "highest_NQR_line_MHz": 0.745}, "Pb": {"Vzz_1e21_V_per_m2": 21.1, "asymmetry": 0.09}, "Hg": {"Vzz_1e21_V_per_m2": 14.3, "asymmetry": 0.61, "Vzz_axis": "at 73° to its shortest bond (to I)", "isotope": "201Hg", "quadrupole_coupling_size_MHz": 133, "highest_NQR_line_MHz": 70.7}, "I1": {"Vzz_1e21_V_per_m2": 40.3, "asymmetry": 0.28, "isotope": "127I", "quadrupole_coupling_size_MHz": 671, "highest_NQR_line_MHz": 198}, "I2": {"Vzz_1e21_V_per_m2": 29.0, "asymmetry": 0.29, "isotope": "127I", "quadrupole_coupling_size_MHz": 483, "highest_NQR_line_MHz": 143}, "I3": {"Vzz_1e21_V_per_m2": 45.1, "asymmetry": 0.15, "isotope": "127I", "quadrupole_coupling_size_MHz": 750, "highest_NQR_line_MHz": 224}, "I4": {"Vzz_1e21_V_per_m2": 46.3, "asymmetry": 0.28, "isotope": "127I", "quadrupole_coupling_size_MHz": 770, "highest_NQR_line_MHz": 227}, "I5": {"Vzz_1e21_V_per_m2": 31.1, "asymmetry": 0.04, "isotope": "127I", "quadrupole_coupling_size_MHz": 518, "highest_NQR_line_MHz": 155}, "I6": {"Vzz_1e21_V_per_m2": 46.8, "asymmetry": 0.23, "isotope": "127I", "quadrupole_coupling_size_MHz": 778, "highest_NQR_line_MHz": 231}}}, "structure": {"cell": {"a": 7.946, "b": 8.371, "c": 8.597, "alpha": 98.37, "beta": 116.06, "gamma": 112.59}, "sites": [["K", "1a", 0, 0, 0], ["K", "1a", 0.0444, 0.5246, 0.5111], ["Pb", "1a", 0.5925, 0.8714, 0.325], ["Hg", "1a", 0.5267, 0.3125, 0.8051], ["I", "1a", 0.1138, 0.134, 0.4565], ["I", "1a", 0.1134, 0.6694, 0.179], ["I", "1a", 0.5226, 0.1558, 0.078], ["I", "1a", 0.5161, 0.64, 0.9377], ["I", "1a", 0.6934, 0.6422, 0.552], ["I", "1a", 0.7769, 0.2156, 0.7013]], "relaxed_in": "r²SCAN+rVV10", "starting_structure": "a calculated one from the Alexandria database"}, "ground_state": {"method": "r²SCAN+rVV10", "program": "dft", "energy_above_hull_meV_per_atom": 56, "magnetic_order": "none"}, "notes_on_the_results": {"notes": ["The remaining notes are on the crystal's structure and ground state.", "Spin–orbit coupling narrows the gap in r²SCAN+rVV10 little, if at all. In our tests on such compounds of Pb, Bi or Po, that gap was typically 20 to 30% narrower than HSE06's, which may itself be too wide."]}, "run_times": {"this_property": ["r²SCAN+rVV10 single point with electric field gradients (10 atoms, 100 k-points): 58 s on 4 vCPUs (Intel Xeon)."]}}